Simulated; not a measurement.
{"formula": "RhPt2Ag", "space_group": "R-3m", "property": "band gap", "method": {"name": "HSE06, without phonons or spin–orbit coupling", "program": "dft", "known_error": "In our tests HSE06 closed several narrow gaps, of up to 0.3 eV, and an optical one of 0.75 eV. A zero can also be false where the real crystal has a lower symmetry."}, "notes": ["The remaining notes are on the crystal's structure and ground state.", "The magnetic orders were compared without spin–orbit coupling, which is strong on Rh, and can change which is lowest.", "r²SCAN can give a metal moments that are too large, or that the real one lacks, and can choose the wrong order."], "caution": "Some of these results are doubtful; see the notes after them.", "values": {"band_gap_eV": 0.0}, "structure": {"cell": {"a": 2.76, "c": 27.851}, "sites": [["Rh", "3a", 0, 0, 0], ["Pt", "6c", 0, 0, 0.2531], ["Ag", "3b", 0, 0, 0.5]], "relaxed_in": "r²SCAN", "starting_structure": "a calculated one from the Alexandria database"}, "ground_state": {"method": "r²SCAN", "program": "dft", "energy_above_hull_meV_per_atom": 50, "band_gap_eV": 0.0, "band_gap_with_spin_orbit_eV": 0.0, "magnetic_order": "ferromagnetic"}, "notes_on_the_results": {"notes": ["Neither spin has a gap at the Fermi level in HSE06.", "The moments change markedly in HSE06: one on Rh is 1.52 μB, against 0.67 μB in r²SCAN.", "In a metal a hybrid usually overstates the moments of d electrons, so the larger moment needn't be the right one.", "The remaining notes are on the crystal's structure and ground state.", "Spin–orbit coupling takes the ground state's largest spin moment from 0.72 to 0.43 μB."]}, "run_times": {"this_property": ["HSE06 single point with band energies (4 atoms, 256 k-points, bands at 7 k-points, spin-polarised): 33 s on 16 vCPUs (AMD EPYC).", "HSE06 single point (4 atoms, 256 k-points, spin-polarised): 17 s on 16 vCPUs (AMD EPYC).", "Together these used 13 vCPU-minutes."]}}